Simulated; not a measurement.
{"formula": "La5Zn2Bi", "space_group": "I4/mcm", "property": "magnetic ordering temperature, exchange couplings and magnons", "method": {"name": "r²SCAN linear response, with a classical Monte Carlo", "program": "The DFT code and UppASD 6.0.2"}, "notes": ["The spins are turned slightly, with all the electrons free to relax, and the energy is mapped on E = −Σ J e·e over pairs of unit vectors, so a positive J favours parallel spins.", "The Curie–Weiss temperature is much rougher than an ordering temperature, and can have the wrong sign where couplings compete.", "A coupling's neighbours are the number of such pairs that an atom of its first site has, on average.", "An element's sites are numbered as they come in the structure.", "The values leave out spin–orbit coupling."], "caution": "Some of these results are doubtful; see the notes after them.", "structure": {"cell": {"a": 8.717, "c": 13.255}, "sites": [["La", "4c", 0, 0, 0], ["La", "16l", 0.153, 0.653, 0.1424], ["Zn", "8h", 0.3567, 0.8567, 0], ["Bi", "4a", 0, 0, 0.25]], "relaxed_in": "r²SCAN", "starting_structure": "a calculated one from the Alexandria database"}, "values": {"curie_temperature_K": 87, "mean_field_temperature_K": 96, "curie_weiss_temperature_K": 96, "model_keeps_the_order": true, "magnon_bandwidth_meV": 106, "mean_spins_with_what_they_induce_μB": {"La1": 0.62}, "chief_couplings": [{"pair": "La1–La1", "distance_Å": 6.16, "neighbours": 4, "J_meV": 1.9}, {"pair": "La1–La1", "distance_Å": 6.63, "neighbours": 2, "J_meV": 1.1}, {"pair": "La1–La1", "distance_Å": 8.72, "neighbours": 4, "J_meV": 0.29}, {"pair": "La1–La1", "distance_Å": 9.05, "neighbours": 8, "J_meV": 0.69}, {"pair": "La1–La1", "distance_Å": 10.95, "neighbours": 8, "J_meV": 0.39}, {"pair": "La1–La1", "distance_Å": 14.0, "neighbours": 8, "J_meV": 0.18}]}, "ground_state": {"method": "r²SCAN", "program": "dft", "energy_above_hull_meV_per_atom": 20, "magnetic_order": "ferromagnetic"}, "notes_on_the_results": {"notes": ["No d or f shell in it has a moment of over 0.25 μB, so the model takes the atoms with the largest moments for its spins. Such moments needn't act as rigid spins, so its temperatures may be far off.", "In this calculation it is a metal.", "All of one atom's couplings add up to: La1 +24.9 meV. The model fades them out between 12 and 24 Å, and each sum is of the faded ones, though the chief couplings are given whole.", "In the model this order is stable against every small turn, so no spiral, canting or other order lies lower.", "Moments this small change their size as they turn, which the model leaves out, so the temperatures may be wrong by a factor of two or more.", "The magnons are from linear spin-wave theory without anisotropy, and the stiffness D of ħω = Dq² is 1290 meV Å². That is an exchange stiffness A of 1.3 pJ/m. But the long waves depend too much on distant couplings for that to be given as a value. The higher magnons would be broadened by the electrons' spin flips. The model holds these small moments at a fixed size, so its magnons may be far off.", "The response is on a k-mesh of 216 points, with a smearing of 0.1 eV.", "A metal's distant couplings converge slowly. In our test on 142 metals of up to 16 atoms, by the force theorem, a k-mesh 1.5 times as fine, with the couplings faded out by 36 Å, changed the mean-field temperature by a median 1%. It changed those stiffnesses and magnon speeds that we would give as values by a median 3%, and one in ten by over 14%, and it reversed the order's stability against small turns in 9 of the metals.", "The remaining notes are on the crystal's structure and ground state.", "DFT often gives a metal weak moments that the real one lacks, so this one's may not be real."]}, "run_times": {"this_property": ["r²SCAN single point (16 atoms, 3×3×3 k-mesh, spin-polarised, light settings): 67 s on 4 vCPUs (Intel Xeon).", "r²SCAN single point with exchange couplings (16 atoms, 6×6×6 k-mesh, spin-polarised): 16 min on 16 vCPUs (Intel Xeon).", "UppASD, classical Heisenberg Monte Carlo temperature scan with the model's ground state and spin waves (2 spins and 234 couplings per cell, supercells of some thousands of spins): 2.8 min on 2 vCPUs (AMD EPYC).", "Together these used 4.5 vCPU-hours."]}}